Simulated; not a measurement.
{"reaction": "ZrCpH3 → ZrCpH2 + H", "what": "Loss of H from (cyclopentadienyl)trihydridozirconium as a radical, in the gas", "ligands": {"Cp": "cyclopentadienyl"}, "about": "Each species is calculated as one uncharged molecule in vacuum, in its lowest form found, whatever its form in a real solid, liquid or vapour. Molecules are chosen to fill series, and some have never been made.", "series": ["Loss of H from MCpH3 as a radical, in the gas", "Loss of X from ZrCpX3 as a radical, in the gas", "Loss of H from ZrH3Z as a radical, in the gas", "Loss of H from ZrHₙCp₄₋ₙ as a radical, in the gas"], "method": {"program": "The DFT code, in Gaussian basis sets, with all electrons and scalar relativity (X2C).", "structures": "Shapes, conformers and spins were searched with the learned potential OrbMol-v2. The lowest few of each spin were then relaxed in PBE0-D3(BJ), which also gave the harmonic vibrations. That used x2c-TZVPPall on C and H, and the energies' basis on other atoms.", "energies": "Single points on those structures, each with a search for lower electronic states, in x2c-TZVPPall (quadruple zeta from K on) with added diffuse functions, and with no counterpoise correction. Open shells are unrestricted, and so is a singlet where that lowers it. Each species has the spin that is lowest in ωB97M-V, which is the main method. ωB97M(2) is a double hybrid. Its second-order term can fail badly for a partly filled d shell, above all in the first row.", "CCSD(T)": "On restricted Hartree–Fock orbitals, in x2c-TZVPPall, plus MP2's change on going to x2c-QZVPPall with added diffuse functions. Hf to Hg instead have cc-pwCVTZ-PP and cc-pwCVQZ-PP, with core potentials. The valence is correlated, with any shells just under it, and the rest is frozen. It isn't extrapolated to a complete basis.", "thermal_terms": "An ideal gas at 1 bar, of rigid rotors with PBE0-D3(BJ)'s unscaled harmonic vibrations. The entropy of modes under about 100 cm⁻¹ is damped by Grimme's formula. Only one conformer counts, so entropies and free energies of floppy molecules are rough. All the methods share these terms, and the spin–orbit shift.", "charges_and_bond_orders": "Intrinsic charges and spin populations come from the DFT code's own form of intrinsic atomic orbitals, and bond orders are Wiberg–Mayer indices in similar orbitals.", "spin_orbit_coupling": "Its shift is that of self-consistent two-component PBE0, in a triple-zeta basis with spin–orbit core potentials on heavy atoms. A light degenerate radical has its first-order lowering instead, and a free F, Cl or Br atom has its hydride's shift plus that lowering (an atom's from the DFT code's built-in PBE atom)."}, "check_against_measurements": "This reaction counts as unchecked, as the check had too few cases like it. On 30 measured transition metals' bond enthalpies (nearly all to F, Cl or methyl, and none of them to Zr or Hf), ωB97M-V is off by a mean of 18 kJ/mol (4.8%), and passes the marks that were set beforehand.", "check_of_the_search": "Of 139 random reactions that were searched again, with 2.5 times the effort and other random starts, 0 of 263 species and 2 of 32 saddles came out over 4 kJ/mol lower. The largest fall in a barrier was 41 kJ/mol (13%). The reaction enthalpies moved by a mean of 0.1 kJ/mol (0.04%). That leaves out 1 whose repeat hadn't ended.", "products_less_reactants": {"enthalpy_at_298_K_kJ_per_mol": {"ωB97M-V": 307.3, "PBE0-D3(BJ)": 293.9, "r²SCAN-D4": 298.0, "ωB97M(2)": 306.5, "CCSD(T)": 309.9}, "its_parts_kJ_per_mol": {"ωB97M-V electronic energy": 321.3, "spin–orbit shift": -0.1, "PBE0-D3(BJ) zero-point energy": -19.6, "heating to 298 K": 5.7}, "ωB97M-V_Gibbs_energy_at_1_bar_kJ_per_mol": {"298 K": 274, "500 K": 251, "700 K": 228}, "D3(BJ)_dispersion's_part_of_PBE0's_value_kJ_per_mol": 2.7}, "the_broken_bond_in_PBE0-D3(BJ)": {"ligand": "H", "distances_Å": {"Zr–H": 1.865}, "bond_order": 0.85, "relaxed_force_constant_N_per_m": 150, "ligand's_intrinsic_charge_e": -0.33, "ligand's_Bader_charge_e": -0.56, "electronic_energy_to_part_the_unrelaxed_fragments_kJ_per_mol": 312, "their_relaxation_afterwards_kJ_per_mol": {"the rest": -5, "the ligand": 0}}, "ceilings_on_the_rate": {"method": "A rough ceiling, as no path was searched: the equilibrium constant, times the rate at which the two products would rejoin if every collision of hard spheres 5 Å across did so, and at most kT/h. A barrier to rejoining, a change of spin or the need to line up makes the real rate lower, perhaps by powers of ten. It's the forward rate alone, in the high-pressure limit, so a small molecule at a reactor's pressure can be far slower, and a surface far faster. The rates aren't checked against measurements, and an error of 10 kJ/mol changes one 8-fold at 300 °C. The methods share their entropies, whose error can be tenfold too, and isn't in the spread.", "200 °C": {"log10_of_the_rate_per_s": {"ωB97M-V": -17.5, "PBE0-D3(BJ)": -16.0, "r²SCAN-D4": -16.5, "ωB97M(2)": -17.4, "CCSD(T)": -17.8}, "spread_across_methods_in_powers_of_ten": 1.8, "in_ωB97M-V": {"set_by": "the products' parting", "ΔH_kJ_per_mol": 309, "log10_of_the_prefactor_of_exp(−ΔH/RT)_per_s": 16.6}}, "300 °C": {"log10_of_the_rate_per_s": {"ωB97M-V": -11.6, "PBE0-D3(BJ)": -10.4, "r²SCAN-D4": -10.7, "ωB97M(2)": -11.5, "CCSD(T)": -11.8}, "spread_across_methods_in_powers_of_ten": 1.5, "in_ωB97M-V": {"set_by": "the products' parting", "ΔH_kJ_per_mol": 310, "log10_of_the_prefactor_of_exp(−ΔH/RT)_per_s": 16.7}}, "400 °C": {"log10_of_the_rate_per_s": {"ωB97M-V": -7.4, "PBE0-D3(BJ)": -6.4, "r²SCAN-D4": -6.7, "ωB97M(2)": -7.4, "CCSD(T)": -7.6}, "spread_across_methods_in_powers_of_ten": 1.2, "in_ωB97M-V": {"set_by": "the products' parting", "ΔH_kJ_per_mol": 311, "log10_of_the_prefactor_of_exp(−ΔH/RT)_per_s": 16.7}}}, "species": [{"species": "ZrCpH3", "name": "(cyclopentadienyl)trihydridozirconium", "formula": "C5H8Zr", "spin": "singlet", "starts_relaxed": {"by the learned potential": 24, "by DFT, until clearly higher": 1}, "in_PBE0-D3(BJ)": {"bonds_to_the_centre": [{"ligand": "Cp", "count": 1, "binds": "by 5 of its 5 possible donor atoms", "distances_Å": {"Zr–C": [2.468, 2.468, 2.473, 2.473, 2.48]}, "sum_of_those_bonds'_orders": 1.4, "ligand's_intrinsic_charge_e": -0.18}, {"ligand": "H", "count": 3, "distances_Å": {"Zr–H": 1.865}, "bond_order": 0.85, "relaxed_force_constant_N_per_m": 150, "ligand's_intrinsic_charge_e": -0.33}], "angles_degrees": {"Cp–Zr–H": [105], "H–Zr–H": [113, 114]}, "centre's_charge_e": {"intrinsic": 1.16, "Bader": 2.1}, "dipole_moment_D": 1.53, "highest_filled_level_eV": -7.66, "orbital_gap_eV": 6.0, "zero_point_energy_kJ_per_mol": 267.6, "entropy_at_298_K_J_per_mol_K": 350, "strongest_harmonic_infrared_bands_[cm⁻¹,km/mol]": [[609, 291], [653, 148], [832, 166], [1614, 904], [1657, 288]], "atoms_Å": "Zr 0.000 0.000 0.000; C -2.433 -0.255 -0.364; C -1.914 -1.551 -0.159; C -1.449 -1.637 1.171; C -1.666 -0.383 1.780; C -2.280 0.469 0.837; H -2.849 0.117 -1.287; H -1.855 -2.330 -0.904; H -0.994 -2.498 1.631; H -1.383 -0.108 2.785; H -2.557 1.497 1.005; H 0.225 1.680 0.778; H -0.108 0.068 -1.859; H 1.180 -1.294 0.635"}}, {"species": "ZrCpH2", "name": "(cyclopentadienyl)dihydridozirconium", "formula": "C5H7Zr", "spin": "doublet", "⟨S²⟩_in_ωB97M-V": 0.752, "starts_relaxed": {"by the learned potential": 24, "by DFT, until clearly higher": 1}, "in_PBE0-D3(BJ)": {"bonds_to_the_centre": [{"ligand": "Cp", "count": 1, "binds": "by 5 of its 5 possible donor atoms", "distances_Å": {"Zr–C": [2.417, 2.445, 2.463, 2.488, 2.499]}, "sum_of_those_bonds'_orders": 1.46, "ligand's_intrinsic_charge_e": -0.25}, {"ligand": "H", "count": 2, "distances_Å": {"Zr–H": 1.883}, "bond_order": 0.81, "relaxed_force_constant_N_per_m": 136, "ligand's_intrinsic_charge_e": -0.36}], "angles_degrees": {"Cp–Zr–H": [109], "H–Zr–H": [120]}, "centre's_charge_e": {"intrinsic": 0.96, "Bader": 1.69}, "centre's_intrinsic_spin_population": 1.0, "dipole_moment_D": 2.08, "highest_filled_level_eV": -4.73, "orbital_gap_eV": 2.97, "zero_point_energy_kJ_per_mol": 248.0, "entropy_at_298_K_J_per_mol_K": 346, "strongest_harmonic_infrared_bands_[cm⁻¹,km/mol]": [[367, 71], [617, 113], [810, 75], [1574, 530], [1598, 330]], "atoms_Å": "Zr 0.000 0.000 0.000; C 2.406 0.047 -0.634; C 2.025 1.349 -0.235; C 1.687 1.303 1.139; C 1.882 -0.025 1.589; C 2.317 -0.795 0.491; H 2.708 -0.254 -1.626; H 1.979 2.221 -0.868; H 1.356 2.135 1.740; H 1.703 -0.387 2.589; H 2.525 -1.855 0.501; H -0.733 1.462 -0.933; H -0.861 -0.667 1.534"}}, {"species": "H", "name": "hydrogen atom", "formula": "H", "smiles": "[H]", "spin": "doublet", "⟨S²⟩_in_ωB97M-V": 0.75}], "run_times": ["search over shapes, conformers and spins, with the learned potential OrbMol-v2, 2 runs (13 to 14 atoms): 46 to 76 s each on 4 vCPUs (AMD EPYC).", "PBE0-D3(BJ) relaxations and vibrations, in the DFT code, 2 runs (13 to 14 atoms): 118 to 360 s each on 8 vCPUs (AMD EPYC).", "single points in four functionals, with PBE0's charges and bond orders, in the DFT code, 2 runs (13 to 14 atoms): 85 to 216 s each on 8 vCPUs (AMD EPYC).", "PBE0-D3(BJ) relaxations and vibrations, in the DFT code (1 atoms): 4 s on 4 vCPUs (Intel Xeon).", "single points in four functionals, with PBE0's charges and bond orders, in the DFT code (1 atoms): 7 s on 4 vCPUs (Intel Xeon).", "PBE0 single points without and with spin–orbit coupling, in the DFT code, 3 runs (1 to 14 atoms): 3 to 128 s each on 4 vCPUs (AMD EPYC).", "CCSD(T) in a triple-zeta basis, and MP2 in a quadruple-zeta one, in the DFT code, 2 runs (13 to 14 atoms): 92 to 723 s each on 16 vCPUs (AMD EPYC).", "CCSD(T) in a triple-zeta basis, and MP2 in a quadruple-zeta one, in the DFT code (1 atoms): 2 s on 4 vCPUs (AMD EPYC).", "PBE0-D3(BJ) single points of the two unrelaxed fragments, in the DFT code (13 atoms): 22 s on 4 vCPUs (AMD EPYC)."]}